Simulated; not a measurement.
{"formula": "HfCoRh2", "space_group": "P4/mmm", "property": "optical response and colour of a metal", "method": {"name": "r²SCAN", "program": "dft", "known_error": "In our tests on 21 metals, its reflectance near 633 nm missed the measured one by 4 percentage points in the median, but by 19 to 28 in copper, TiN and AuAl₂, and in an earlier test by 38 in VN."}, "notes": ["The spectrum is that of independent particles, without local fields or spin–orbit coupling. The free electrons' damping isn't calculated, but taken as 0.1 eV. The transitions between bands are smeared by 0.1 eV, and their lifetimes, which would smooth peaks and dips, are left out.", "A reflectance is a flat surface's at normal incidence, and the colour is that of its mirror reflection in daylight. They and ε are means over polarisations. The film is free-standing and has that mean ε, and the sunlight is AM1.5G. The sphere is far smaller than the wavelength, and a value for a range is a mean over photon energy.", "These are the figures of the magnetic order that is given, and can change much with that order. The plasma energy and colour can be far off if the moments are false.", "The lowest plasmon is taken as the first energy at which ε₁ rises through zero with an ε₂ under 2, or under 5 if that zero is sharp. The strongest peak of energy loss can lie far higher. Over 8 eV ε₁ often grazes zero, so the plasmon can be many eV wide, and another zero could have counted. Its energy hasn't been tested against measurement.", "The remaining notes are on the crystal's structure and ground state.", "r²SCAN puts the magnetic metals Cr, Fe and Co too low in energy beside many of their compounds, so one that has been made can seem unstable, most of all where that element is among its competing phases.", "r²SCAN can give a metal moments that are too large, or that the real one lacks, and can choose the wrong order."], "structure": {"cell": {"a": 4.03, "c": 3.623}, "sites": [["Hf", "1a", 0, 0, 0], ["Co", "1c", 0.5, 0.5, 0], ["Rh", "2e", 0, 0.5, 0.5]], "relaxed_in": "r²SCAN", "starting_structure": "a calculated one from the Alexandria database"}, "values": {"unscreened_plasma_energy_of_free_electrons_eV": 4.93, "least_unscreened_plasma_energy_over_polarisations_eV": 4.88, "polarisation_of_plasmon_and_onset": "none, as they are those of the mean ε", "lowest_plasmon_eV": 10.2, "interband_onset_eV": null, "reflectance_percent": {"450 nm": 57, "550 nm": 52, "633 nm": 48, "650 nm": 48}, "permittivity_at_633_nm": {"ε1": 15, "ε2": 19}, "interband_ε2": {"0.5 eV": 16, "0.75 eV": 25, "1 eV": 34, "1.25 eV": 24, "1.5 eV": 15, "2 eV": 20, "3 eV": 27, "5 eV": 12}, "colour_CIELAB": {"L*": 77, "a*": -1, "b*": -5, "C*": 5}, "sunlight_absorbed_by_an_opaque_piece_percent": 45, "daylight_through_a_10_nm_film_percent": 17, "width_of_hyperbolic_range_eV": 0.0, "absorption_of_a_small_sphere_in_water_um2_per_um3": {"400 to 700 nm": 7.8, "700 to 1350 nm": 5.6}, "mean_interband_ε2_from_800_to_2500_nm": 24}, "ground_state": {"method": "r²SCAN", "program": "dft", "energy_above_hull_meV_per_atom": 47, "magnetic_order": "ferromagnetic"}, "notes_on_the_results": {"notes": ["The free electrons' plasma energy is 4.93 eV (4.9 across c and 5.0 along c). The mean ε₁ first rises through zero at 0.79 eV, but with an ε₂ of 32 that is too damped to count as a plasmon. The lowest zero that is sharp, or has little loss, is the plasmon at 10.20 eV.", "Up to 8 eV, the mean ε₂ of the transitions between bands has local peaks of 34 at 1.0 eV and 31 at 2.8 eV. It is already over 1 at 0.3 eV, the lowest energy that is looked at, so no onset is given. A clear window, in which it stays under 1 just above the plasmon, is looked for only where the plasmon lies under 5 eV.", "Between 0.5 and 5 eV, a small sphere of it in water absorbs with its most prominent peak at 1.44 eV, where its cross-section for each volume is 8.4 μm² per μm³ and ε is 1.7 + 13i for the polarisation that absorbs most. By 5 eV that cross-section has risen further, to 44. The sphere's plasmon needs ε₁ near −3.5 and a small ε₂.", "From 0.75 eV to 1.13 eV, ε₁ is negative for one polarisation and positive for another, and that is the widest of several such stretches. But to count as hyperbolic it has to be larger in size than ε₂ in both, and no such range is 0.05 eV wide. Within that stretch it comes nearest at 0.82 eV, where ε is 5.4 + 31i across c and −6.1 + 37i along c."]}, "run_times": {"this_property": ["r²SCAN single point with independent-particle optics (4 atoms, 3,528 k-points, 1,764-point k-mesh for the optics, 79 bands, k·p interpolation between the k-points, spin-polarised): 2.4 min on 4 vCPUs (Intel Xeon)."]}}